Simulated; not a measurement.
{"formula": "Mn2GeSe4", "space_group": "I-4", "property": "refractive index and optical absorption", "method": {"name": "r²SCAN+rVV10 by independent particles, moved to HSE06's gap, without excitons, local fields, phonons or spin–orbit coupling", "program": "dft", "known_error": "We have no test on magnets, and in our tests on 54 other crystals with direct gaps over 1.2 eV, it missed the refractive index measured below the gap by 3% on average."}, "notes": ["In a magnet one shift for all transitions is crude, and those within an ion's own shell, which colour many such crystals, are missing.", "The onsets share the error of HSE06's gap. In our tests on eight chalcogenides of divalent manganese, HSE06 missed the measured gap by 0.3 eV on average, and was about 1 eV too narrow in the one oxide.", "The remaining notes are on the crystal's structure and ground state.", "Without a U, the gap in r²SCAN+rVV10 of a compound with moments on an open d shell can be several times too narrow.", "r²SCAN+rVV10 can choose the wrong magnetic order, or give one to a crystal that really has none."], "values": {"refractive_index_at_long_wavelengths": 2.62, "electronic_permittivity": 6.86, "refractive_index_at_589_nm": 2.91, "refractive_index_at_589_nm_by_polarisation": {"across c": 2.9, "along c": 2.93}, "birefringence_at_long_wavelengths": 0.035, "birefringence_at_589_nm": 0.027, "abbe_number": null, "onset_of_direct_absorption_at_1_per_μm_eV": 2.29, "onset_above_band_gap_eV": 0.19, "onset_of_direct_absorption_at_10_per_μm_eV": 2.84, "direct_absorption_at_589_nm_per_μm": 0, "efficiency_of_an_ideal_solar_cell_0.5_μm_thick_by_direct_absorption_percent": 15.4}, "structure": {"cell": {"a": 5.575, "c": 11.094}, "sites": [["Mn", "2a", 0, 0, 0], ["Mn", "2c", 0, 0.5, 0.25], ["Ge", "2b", 0, 0, 0.5], ["Se", "8g", 0.2168, 0.2581, 0.6309]], "relaxed_in": "r²SCAN+rVV10", "starting_structure": "a calculated one from the Open Quantum Materials Database"}, "ground_state": {"method": "r²SCAN+rVV10", "program": "dft", "energy_above_hull_meV_per_atom": 22, "magnetic_order": "ferrimagnetic"}, "notes_on_the_results": {"notes": ["Every transition is moved up by 0.78 eV, which makes the least direct gap 2.16 eV, as in HSE06. The band gap in HSE06 is 2.10 eV, and without a phonon or the flip of a spin nothing is absorbed between the two.", "The transition across r²SCAN+rVV10's least direct gap, at Γ, is weak: its Kane energy 2|p|²/m is 0.75 eV, as a mean over polarisations (1.1 across c and 0.00 along c). That is summed over the 2 transitions within about 0.03 eV of the lowest. The first transition at that point whose mean Kane energy is 1 eV or more lies 0.51 eV higher.", "Some polarisation reaches 1 per μm at 2.21 eV, and at 2.42 eV all of them do, a spread of 0.21 eV. By axis, it is first reached at 2.21 eV across c and 2.42 eV along c.", "Up to 9 eV, the mean ε₂, smoothed by 0.1 eV, has peaks of 4.9 at 3.2 eV, 9.4 at 4.3 eV, 8.5 at 5.9 eV and 6.8 at 8.1 eV.", "The mean index rises by 0.3134 from 656 to 486 nm, for an Abbe number of 6.1, which doesn't count, since the crystal absorbs at or near those wavelengths.", "Sunlight (AM1.5G) offers 12.5 mA/cm² above the band gap of 2.10 eV, of which a film 500 nm thick on a mirror, with no reflection at its front, absorbs 9.4 by direct transitions. With only the radiative loss of a perfect absorber with that gap, a film's efficiency would be 15.4%.", "The remaining notes are on the crystal's structure and ground state.", "Another structure of this formula, a measured one (COD 1536321) in space group Pnma, lies 20 meV per atom below the crystal.", "Its opposed Mn moments are equal, as in an antiferromagnet, and it counts as ferrimagnetic only because no symmetry relates their sites."]}, "run_times": {"this_property": ["HSE06 single point with band energies (7 atoms, 4×4×4 k-mesh, bands at 1 k-point, spin-polarised): 62 s on 16 vCPUs (Intel Xeon).", "r²SCAN+rVV10 single point with independent-particle optics (7 atoms, 245 k-points, 97 bands, k·p interpolation between the k-points, spin-polarised): 2.0 min on 4 vCPUs (Intel Xeon).", "r²SCAN+rVV10 single point with independent-particle optics (7 atoms, 245 k-points, 1 k-point for the optics, 22 empty bands, spin-polarised): 2.0 min on 4 vCPUs (Intel Xeon).", "Together these used 32 vCPU-minutes."]}}